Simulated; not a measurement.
{"formula": "MnTiO3", "space_group": "R-3", "property": "relaxed structure and ground state", "method": {"name": "rev-vdW-DF2", "program": "VASP 6.6.1", "in_general": "The crystal is relaxed with density functional theory in VASP, a plane-wave PAW code, using rev-vdW-DF2, a nonlocal van der Waals functional, with spin. DFT starts from a learned potential's guess (PET-MAD or PET-OMat) where that lies near the starting structure, and from the starting structure too where the guess goes far. A few collinear magnetic orders are tried wherever a moment survives, and the relaxation keeps the starting symmetry unless such an order lowers it. All this is at 0 K, for perfectly ordered crystals, without zero-point energy, spin–orbit coupling or a Hubbard U. VASP gives the energies, forces and stresses, and our own optimiser moves the atoms and the cell, with the stress corrected for the finite cutoff.", "caveats": ["This functional's exchange is a GGA's, which makes a magnetic insulator's gap far too narrow, or closes it. In our test rev-vdW-DF2 gave NiCl₂ 1.0 eV, where HSE06 gave 4.2."]}, "notes": ["This functional's exchange is a GGA's, which makes a magnetic insulator's gap far too narrow, or closes it. In our test rev-vdW-DF2 gave NiCl₂ 1.0 eV, where HSE06 gave 4.2."], "structure": {"cell": {"a": 5.109, "c": 14.185}, "sites": [["Mn", "6c", 0, 0, 0.1429], ["Ti", "6c", 0, 0, 0.3531], ["O", "18f", 0.0158, 0.3712, 0.9215]], "relaxed_in": "rev-vdW-DF2", "starting_structure": "a measured one from the Crystallography Open Database", "before_relaxation": {"space_group": "R-3", "cell": {"a": 5.139, "c": 14.286}, "sites": [["Mn", "6c", 0, 0, 0.1398], ["Ti", "6c", 0, 0, 0.3522], ["O", "18f", 0.0133, 0.3759, 0.9241]]}}, "values": {"volume_Å3_per_atom": 10.69, "density_g_per_cm3": 4.69, "formation_energy_eV_per_atom": -2.573, "band_gap_eV": 1.23, "least_direct_gap_eV": 1.34, "magnetic_order": "antiferromagnetic", "net_spin_moment_μB_per_formula_unit": 0.0, "largest_atomic_spin_moment_μB": 3.87}, "measured": ["Measured at an unlisted temperature: a = 5.139 Å and c = 14.286 Å (Liferovich and Mitchell, Physics and Chemistry of Minerals, 2005; COD 9007384). The relaxed volume is 1.9% smaller. In the measured cell, the relaxed fractional coordinates put every atom within 0.05 Å of its measured place."], "notes_on_the_results": {"notes": ["Relaxed MnTiO₃: space group R-3, 10 atoms in the primitive cell, 10.69 Å³ per atom, 4.69 g/cm³", "Neighbours: Mn has 6 O (3 at 2.07 and 3 at 2.23 Å) [MnO₆ octahedron, angles 75 to 102°]. Ti has 6 O (3 at 1.89 and 3 at 2.10 Å) [TiO₆ octahedron, uneven bonds, angles 81 to 102°]. O has 2 Ti at 1.89 and 2.10 Å and 2 Mn at 2.07 and 2.23 Å. The shortest Mn–Ti distance is 2.98 Å, Ti–Ti 3.00 Å and Mn–Mn 3.03 Å.", "Formation energy: −2.573 eV per atom, from antiferromagnetic γ-Mn (space group I4/mmm, not its usual form), ω-Ti (space group P6/mmm; rev-vdW-DF2 puts this form 11 meV per atom lower than hcp Ti) and O₂ molecules.", "Magnetism: antiferromagnetic, with no net moment. Spins are opposed in all of the Mn–Mn pairs at 3.03 Å and in all at 4.05 Å. The spins form alternating (012) layers, 1.6 to 2.1 Å apart. The moments within atomic spheres, whose radii are about 0.4 of each atom's shortest bond and so grow with it, are Mn ±3.87 μB.", "This is the lowest state found from eight collinear starts. On the structure relaxed from parallel spins, rougher runs with fewer k-points give the states these energies in meV per Mn, by the share of Mn–Mn pairs that are opposed: this order (all at 3.06 Å and all at 3.95 Å), −75; all at 3.06 Å and none at 3.95 Å, −71; 2/3 at 3.06 Å and none at 3.95 Å, −60; 2/3 at 3.06 Å and all at 3.95 Å, −54; parallel, 0. With each relaxed and with the full k-points, this state lies 81 meV per Mn below parallel spins. The list leaves out further states, from −39 up.", "Band gap (rev-vdW-DF2): 1.23 eV, indirect, from a point near k = (0.42, −0.04, 0.76) to the zone-boundary point k = (0, 0.5, 1). The least direct gap is 1.34 eV, at a point near k = (0.13, 0.37, 0.43). Here k is in the reciprocal axes of the conventional cell."]}, "run_times": {"this_calculation": ["VASP, rev-vdW-DF2 single point, 7 runs (10 atoms, spin-polarised): from 53 s (108 k-points, light settings) to 2.6 min (6×6×6 k-mesh) on 16 vCPUs, summing to 11 min.", "VASP, rev-vdW-DF2 single point, 6 runs (20 atoms, spin-polarised, light settings): from 2.0 min (49 k-points) to 3.5 min (64 k-points) on 32 vCPUs, summing to 17 min.", "The learned potential PET-OMat, finite-difference Hessian to precondition DFT's relaxation, 3 runs (10 atoms): 11 to 16 s each on 4 vCPUs (Intel Xeon), summing to 41 s.", "VASP, rev-vdW-DF2 relaxation, 3 runs (10 atoms, spin-polarised): from 3.1 min (98 k-points, 3 steps) to 4.6 min (50 k-points, 4 steps) on 16 vCPUs, summing to 12 min.", "VASP, rev-vdW-DF2 single point with band energies (10 atoms, 6×6×6 k-mesh, bands at 173 k-points, spin-polarised): 7.1 min on 16 vCPUs (AMD EPYC).", "Together these used 17 vCPU-hours."]}}